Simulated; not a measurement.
{"formula": "Hf2ZnSi2", "space_group": "C2/m", "property": "relaxed structure and formation energy", "method": {"name": "r²SCAN", "program": "dft", "known_error": "On alloys and other crystals with few anions or none in our tests, it missed measured formation enthalpies by 0.05 eV per atom and volumes by 1.5% on average. Its competing phases and elements may have used any of our builds. Put on one zero, their energies agreed within 0.13 meV per atom in nine of ten, but about one magnetic run in fifty ended in another state."}, "notes": ["A learned potential took the relaxation's first steps, and DFT finished it. No distortion of lower symmetry was looked for, except any that an order of spins or orbitals brings, so the crystal may be unstable against one.", "The values with spin–orbit coupling rest on a further run, with no atom moved. All the others leave it out.", "The hull is built from a list of measured and predicted phases of these elements, in the same method. Most of those were relaxed by a learned potential and then loosely by DFT, which in a few left the potential's cell as it was.", "In our tests the cohesive energies of 22 transition metals missed by 0.4 eV per atom on average, and a compound carries its elements' errors in proportion.", "The states at the Fermi level are averaged over about 0.1 eV.", "A label such as Hf1 counts that element's sites, in the structure's order.", "The formation energy is relative to hcp Hf, hcp Zn and diamond Si.", "Our list of phases has no other structure of this formula, so none was compared."], "values": {"formation_energy_eV_per_atom": -0.616, "energy_above_hull_meV_per_atom": 70, "cohesive_energy_eV_per_atom": 5.32, "band_gap_eV": 0.0, "states_at_fermi_level_per_eV_per_atom": 0.24, "unenhanced_sommerfeld_coefficient_mJ_per_K2_per_mol_of_atoms": 0.55, "density_g_per_cm3": 9.75, "volume_Å3_per_atom": 16.3, "magnetic_order": "none", "formation_energy_with_spin_orbit_eV_per_atom": -0.618, "band_gap_with_spin_orbit_eV": 0.0, "states_at_fermi_level_with_spin_orbit_per_eV_per_atom": 0.2, "dimensions_of_bonding": 3, "is_polar": false, "nearest_neighbours_Å": {"Si–Si": 2.38, "Zn–Si": 2.4, "Hf–Si": 2.71}, "neighbours": {"Hf1": "6 Si (2 at 2.74, 2 at 2.76 and 2 at 2.84 Å), 3 Zn (2 at 2.87 and 1 at 2.88 Å) and 5 Hf at 3.28 to 3.63 Å [1 more Zn at 3.34 Å]", "Hf2": "6 Si at 2.71 to 2.98 Å, 2 Zn at 2.85 Å and 7 Hf at 3.32 to 3.63 Å", "Zn": "4 Si (2 at 2.40, 1 at 2.43 and 1 at 2.54 Å) and 5 Hf (2 at 2.85, 2 at 2.87 and 1 at 2.88 Å)", "Si1": "3 Zn (2 at 2.40 and 1 at 2.54 Å), 1 Si at 2.44 Å and 5 Hf (2 at 2.76, 1 at 2.83 and 2 at 2.84 Å)", "Si2": "1 Si at 2.38 Å, 1 Zn at 2.43 Å and 7 Hf at 2.71 to 2.98 Å"}, "shortest_distances_of_other_pairs_Å": {"Zn–Zn": 3.43}, "lowest_mixture_of_other_formulas": [{"formula": "HfSi", "space_group": "Pnma", "share_of_atoms": 0.8, "formation_energy_eV_per_atom": -0.857, "structure_is_from": "the Materials Project"}, {"formula": "Zn", "share_of_atoms": 0.2}], "energy_above_that_mixture_meV_per_atom": 70}, "structure": {"cell": {"a": 10.033, "b": 3.831, "c": 9.461, "beta": 116.28}, "sites": [["Hf", "4i", 0.0129, 0, 0.1787], ["Hf", "4i", 0.1933, 0, 0.6062], ["Zn", "4i", 0.294, 0, 0.1648], ["Si", "4i", 0.3643, 0, 0.9376], ["Si", "4i", 0.4651, 0, 0.6047]], "relaxed_in": "r²SCAN", "before_relaxation": {"source": "a calculated one from the Alexandria database", "space_group": "C2/m", "cell": {"a": 10.109, "b": 3.851, "c": 9.502, "beta": 116.18}, "sites": [["Hf", "4i", 0.0135, 0, 0.1791], ["Hf", "4i", 0.1928, 0, 0.6057], ["Zn", "4i", 0.2946, 0, 0.1651], ["Si", "4i", 0.3648, 0, 0.9378], ["Si", "4i", 0.4639, 0, 0.6042]]}}, "notes_on_the_results": {"notes": ["No lower state came from starting with parallel spins.", "It has no gap, as the valence and conduction bands overlap, by at least 0.37 eV.", "With spin–orbit coupling it has no gap, as the valence and conduction bands overlap by at least 0.19 eV. Without it there is none, as they overlap by at least 0.37 eV. The two overlaps come from different k-points, so a change in them needn't all be the coupling's."]}, "run_times": {"relaxation_and_ground_state": ["The learned potential PET-MAD, first guess at the structure, which DFT may not use (10 atoms): 15 s on 4 vCPUs (AMD EPYC).", "r²SCAN single point, 2 runs (10 atoms): 14 s (240 k-points, light settings) and 30 s (64 k-points, spin-polarised) on 4 vCPUs (Intel Xeon).", "r²SCAN single point, 3 runs (10 atoms): from 8 s (540 k-points) to 16 s (240 k-points, spin-polarised, light settings) on 16 vCPUs, summing to 36 s.", "r²SCAN relaxation (10 atoms, 240 k-points, 6 steps): 12 s on 16 vCPUs (Intel Xeon).", "r²SCAN single point with band energies, 4 runs (10 atoms, 288 k-points): from 12 s (bands at 94 k-points) to 29 s (bands at 1,275 k-points) on 16 vCPUs, summing to 76 s.", "r²SCAN single point with density of states (10 atoms, 135 k-points, 1,080-point k-mesh for the density of states): 10 s on 16 vCPUs (AMD EPYC).", "r²SCAN+SOC single point with density of states (10 atoms, 135 k-points, 1,080-point k-mesh for the density of states): 32 s on 16 vCPUs (AMD EPYC).", "r²SCAN+SOC single point with band energies (10 atoms, 135 k-points, bands at 14 k-points): 23 s on 16 vCPUs (Intel Xeon).", "Together these used 54 vCPU-minutes."]}}